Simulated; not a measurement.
{"formula": "YAgSe2", "space_group": "P-42_1m", "property": "effective masses", "method": {"name": "r²SCAN without spin–orbit coupling or phonons, as the bare bands' conductivity masses, averaged over each edge's carriers at 300 K", "program": "The DFT code and BoltzTraP2 26.3.1", "known_error": "In our tests against HSE06 with spin–orbit coupling, r²SCAN's mean masses were 8% off for the electrons of 12 semiconductors and 13% off for the holes of nine, which were mostly too light."}, "notes": ["A carrier's mass is the harmonic mean over directions.", "The distance to the next band is the least at one k-point, among the states within 0.1 eV of the edge.", "The remaining notes are on the crystal's structure and ground state.", "r²SCAN puts Cu's and Ag's filled d levels too high, so such a compound's gap is typically 0.6 to 1.1 eV too narrow, and can close."], "structure": {"cell": {"a": 6.781, "c": 4.281}, "sites": [["Ag", "2a", 0, 0, 0], ["Y", "2c", 0, 0.5, 0.2171], ["Se", "4e", 0.2015, 0.7015, 0.7245]], "relaxed_in": "r²SCAN", "starting_structure": "a calculated one from the Alexandria database"}, "values": {"electron_mass_mₑ": 0.43, "electron_masses_by_direction_mₑ": {"in the ab plane": 0.47, "along c": 0.37}, "electron_density_of_states_mass_mₑ": 0.41, "effective_density_of_conduction_states_at_300_K_per_cm3": 6.5e+18, "conduction_bottom_at": "Γ", "distance_to_the_next_conduction_band_eV": 0.24, "hole_mass_mₑ": 0.59, "hole_masses_by_direction_mₑ": {"in the ab plane": 0.6, "along c": 0.58}, "hole_density_of_states_mass_mₑ": 0.57, "effective_density_of_valence_states_at_300_K_per_cm3": 1.1e+19, "valence_top_at": "Γ", "distance_to_the_next_valence_band_eV": 0.39}, "ground_state": {"method": "r²SCAN", "program": "dft", "energy_above_hull_meV_per_atom": 0, "magnetic_order": "none"}, "run_times": {"this_property": ["r²SCAN single point with band energies, 4 runs (8 atoms, 48 k-points): from 12 s (bands at 24 k-points) to 32 s (bands at 131 k-points) on 4 vCPUs (AMD EPYC), summing to 91 s.", "r²SCAN single point with band energies, 2 runs (8 atoms, 48 k-points, bands at 320 k-points): 13 to 15 s each on 16 vCPUs (AMD EPYC).", "BoltzTraP2, band interpolation and Boltzmann transport (8 atoms, 4 bands, 253 irreducible k-points): 9 s on 4 vCPUs (Intel Xeon).", "Together these used 14 vCPU-minutes."]}}